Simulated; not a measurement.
{"formula": "Y5MgZn4", "space_group": "P4/mmm", "property": "surface energy and work function", "of": {"face": "(1 0 0)", "terminations": ["2 Zn (out of MgZn4), with 5 Y at 1.79 Å beneath it as cut", "MgZn2 (out of MgZn4), with 5 Y at 1.79 Å beneath it as cut"]}, "method": {"name": "r²SCAN on a slab", "program": "dft", "known_error": "In our r²SCAN tests, work functions were 0.2 eV too low on average and up to 0.7 (37 faces of 16 crystals), and five elements' mean surface energies within 21% of measurement; compounds' are untested."}, "notes": ["The surface stress is rough: in our test on one face of a metal, it went from 0.8 to 1.9 N/m with the mesh and the thickness.", "The cut shares one plane's atoms unevenly between the two sides, and a face that ends in a whole plane can have very different values.", "The cut breaks 24.2 Y–Zn (3.05 to 3.11 Å), 7.6 Y–Y (3.58 Å), 6.1 Y–Mg (3.34 Å) and 1.5 Mg–Mg (3.58 Å) bonds per nm², for the two new faces together.", "The slab's two sides differ, so its energy and stress are their means, and any pair of numbers is in the order of the terminations.", "The slab is bare and stoichiometric. A learned potential (PET-OMat) chose its cut and starting positions, from which r²SCAN relaxed it, with its middle held. A reconstruction may have been missed, and no other thickness was tried."], "values": {"mean_surface_energy_J_per_m2": 1.34, "work_function_eV": [3.65, 3.75], "mean_tensile_surface_stress_averaged_over_directions_N_per_m": 0.8, "outer_atoms_move_out_from_slab_middle_A": [{"Zn": -0.11}, {"Mg": 0.01, "Zn": -0.05}]}, "structure": {"cell": {"a": 3.579, "c": 18.472}, "sites": [["Y", "1a", 0, 0, 0], ["Y", "2g", 0, 0, 0.1917], ["Y", "2g", 0, 0, 0.3818], ["Mg", "1d", 0.5, 0.5, 0.5], ["Zn", "2h", 0.5, 0.5, 0.0961], ["Zn", "2h", 0.5, 0.5, 0.2897]], "relaxed_in": "r²SCAN", "starting_structure": "a calculated one from the Alexandria database", "slab": {"atoms": 30, "thickness_A": 10.7, "surface_cell": {"a": 3.58, "b": 18.47, "gamma": 90.0}}}, "ground_state": {"method": "r²SCAN", "program": "dft", "energy_above_hull_meV_per_atom": 0, "magnetic_order": "none"}, "notes_on_the_results": {"notes": ["Another cut of this face gives 1.32 J/m², as the mean of its two sides."]}, "run_times": {"this_property": ["The learned potential PET-OMat, first guess at the structure, which DFT may not use (10 atoms): 9 s on 4 vCPUs (AMD EPYC).", "The learned potential PET-OMat, screening and relaxations of candidate slabs, 3 runs (at most 112 atoms): from 20 s (1 face) to 3.9 min (15 faces) on 16 vCPUs (AMD EPYC), summing to 5.3 min.", "r²SCAN relaxation in a fixed cell, 4 runs (cell with vacuum): from 7 s (10 atoms, 121 k-points, 4 steps) to 2.3 min (30 atoms, 22 k-points, 5 steps) on 16 vCPUs, summing to 5.3 min.", "r²SCAN single point (10 atoms, 256 k-points, cell with vacuum): 50 s on 4 vCPUs (Intel Xeon).", "r²SCAN single point, 6 runs: from 17 s (10 atoms, 1,024 k-points) to 81 s (30 atoms, 48 k-points, cell with vacuum) on 16 vCPUs, summing to 3.8 min.", "Together these used 3.9 vCPU-hours.", "These runs were for 4 cuts of its faces together."]}}